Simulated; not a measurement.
{"formula": "YNiRhGe2", "space_group": "I-4m2", "property": "relaxed structure and formation energy", "method": {"name": "r²SCAN", "program": "dft", "known_error": "On magnetic metals in our tests, it missed measured formation enthalpies by 0.08 eV per atom and volumes by 2% on average. Its competing phases and elements may have used any of our builds. Put on one zero, their energies agreed within 0.13 meV per atom in nine of ten, but about one magnetic run in fifty ended in another state."}, "notes": ["A learned potential took the relaxation's first steps, and DFT finished it. No distortion of lower symmetry was looked for, except any that an order of spins or orbitals brings, so the crystal may be unstable against one.", "The hull is built from a list of measured and predicted phases of these elements, in the same method. Most of those were relaxed by a learned potential and then loosely by DFT, which in a few left the potential's cell as it was.", "In our tests the cohesive energies of 22 transition metals missed by 0.4 eV per atom on average, and a compound carries its elements' errors in proportion.", "The states at the Fermi level are averaged over about 0.1 eV.", "The formation energy is relative to hcp Y (ferromagnetic in r²SCAN, unlike the real metal; the moments lower that metal by about 40 meV per Y atom), ferromagnetic fcc Ni, fcc Rh and diamond Ge.", "Our list of phases has no other structure of this formula, so none was compared."], "caution": "Some of these results are doubtful; see the notes after them.", "structure": {"cell": {"a": 4.05, "c": 10.209}, "sites": [["Y", "2a", 0, 0, 0], ["Ni", "2c", 0, 0.5, 0.25], ["Rh", "2d", 0, 0.5, 0.75], ["Ge", "4e", 0, 0, 0.3775]], "relaxed_in": "r²SCAN", "before_relaxation": {"source": "a calculated one from the Open Quantum Materials Database", "space_group": "I-4m2", "cell": {"a": 4.067, "c": 10.276}, "sites": [["Y", "2a", 0, 0, 0], ["Ni", "2c", 0, 0.5, 0.25], ["Rh", "2d", 0, 0.5, 0.75], ["Ge", "4e", 0, 0, 0.3783]]}}, "values": {"formation_energy_eV_per_atom": -0.794, "energy_above_hull_meV_per_atom": 42, "cohesive_energy_eV_per_atom": 5.19, "band_gap_eV": 0.0, "states_at_fermi_level_per_eV_per_atom": 0.49, "unenhanced_sommerfeld_coefficient_mJ_per_K2_per_mol_of_atoms": 1.16, "density_g_per_cm3": 7.85, "volume_Å3_per_atom": 16.75, "magnetic_order": "antiferromagnetic", "kind_of_order_is_decided_in_this_method": false, "net_moment_μB_per_formula_unit": 0.0, "dimensions_of_bonding": 3, "is_polar": false, "nearest_neighbours_Å": {"Ni–Ge": 2.41, "Rh–Ge": 2.41, "Y–Ge": 3.12}, "neighbours": {"Y": "8 Ge at 3.12 Å, 4 Ni at 3.26 Å and 4 Rh at 3.26 Å", "Ni": "4 Ge at 2.41 Å, 4 Rh at 2.86 Å and 4 Y at 3.26 Å", "Rh": "4 Ge at 2.41 Å, 4 Ni at 2.86 Å and 4 Y at 3.26 Å", "Ge": "2 Ni at 2.41 Å, 2 Rh at 2.41 Å, 1 Ge at 2.50 Å and 4 Y at 3.12 Å"}, "lowest_mixture_of_other_formulas": [{"formula": "YNi2Ge2", "space_group": "I4/mmm", "share_of_atoms": 0.5, "formation_energy_eV_per_atom": -0.717, "structure_is_from": "the Materials Project"}, {"formula": "YRh2Ge2", "space_group": "I4/mmm", "share_of_atoms": 0.5, "formation_energy_eV_per_atom": -0.955, "structure_is_from": "the Materials Project"}], "energy_above_that_mixture_meV_per_atom": 42}, "notes_on_the_results": {"notes": ["The magnetic order is undecided, since the lowest states are too close to rank with confidence. DFT often gives a metal weak moments that the real one lacks, so this one's may not be real."]}, "run_times": {"relaxation_and_ground_state": ["The learned potential PET-OMat, first guess at the structure, which DFT may not use (5 atoms): 12 s on 4 vCPUs (AMD EPYC).", "r²SCAN single point, 13 runs: from 7 s (5 atoms, 128 k-points, spin-polarised) to 77 s (20 atoms, 98 k-points, spin-polarised, light settings) on 4 vCPUs, summing to 5.6 min.", "r²SCAN single point, 2 runs (spin-polarised): 15 s (10 atoms, 576 k-points) and 17 s (20 atoms, 100 k-points, light settings) on 16 vCPUs (AMD EPYC).", "r²SCAN relaxation (5 atoms, 512 k-points, spin-polarised, 5 steps): 39 s on 4 vCPUs (Intel Xeon).", "r²SCAN relaxation, 2 runs (spin-polarised): 13 s (5 atoms, 1,152 k-points, 4 steps) and 28 s (10 atoms, 576 k-points, 5 steps) on 16 vCPUs (AMD EPYC).", "r²SCAN single point, 2 runs (10 atoms, 288 k-points, spin-polarised, light settings): 44 to 46 s each on 16 vCPUs (AMD EPYC).", "r²SCAN single point with band energies (10 atoms, 576 k-points, bands at 148 k-points, spin-polarised): 36 s on 16 vCPUs (AMD EPYC).", "Together these used 79 vCPU-minutes."]}}